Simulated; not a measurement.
{"fragment": "MoCp2", "formula": "MoC10H10", "abbreviations": {"Cp": "cyclopentadienyl, C5H5"}, "face": "Mo₅Si₃(110)", "about": "Part of a network of reactions for the thermal atomic layer deposition of Mo5Si3 on itself. The slab was cut from the crystal at rev-vdW-DF2's lattice (a = 9.661, c = 4.905 Å), and is 6.8 Å thick, with its lowest 39% of atoms held and Si outermost. In rev-vdW-DF2 it had the lowest surface energy of 18 endings of 3 low-index faces that aren't polar, each in its smallest cell, at chemical potentials midway between those of the film's equilibria with its two neighbouring solids. In rev-vdW-DF2's tests of this slab with Cl, CO and an adatom, a finer k-mesh than the energies' moved an energy of adsorption by up to 0.01 eV (0.7%), a wider cell (where the site was the same) by 0.010 eV (0.5%), and more held layers by 0.11 eV (5.8%), where the percentages are of those energies' mean size.", "method": "Plane-wave PAW DFT. rev-vdW-DF2 made the structures and vibrations, from starts that learned potentials proposed, and r²SCAN+rVV10, optB88-vdW and RPBE are single points on those structures. optB88-vdW is close kin to rev-vdW-DF2, so their agreement shows little, and RPBE has no dispersion, so it binds large fragments too weakly. A star marks what is adsorbed. Each fragment is alone in its cell on a clean face, where a film that grows is crowded and rough. Energies are electronic, with no zero-point energy unless they say so. The slab is Mo50Si40, with its lowest 35 atoms held, in a cell of 1.68 nm² by 25 Å, with a dipole correction. Its k-mesh is 2×2 shifted for structures and 3×3 shifted for energies, which are extrapolated from a Gaussian smearing of 0.2 eV. Each energy had a search for lower electronic states. rev-vdW-DF2's also tested for a magnet, and the other methods have spin only where it found one. Free molecules and solids were relaxed in rev-vdW-DF2 too, in cells and meshes of their own, and each method has one cutoff for them and the slab. Atoms count as bonded within 1.22 times the sum of their covalent radii plus 0.1 Å, and hollows of different stacking aren't told apart. Wavenumbers are with the slab held still, so by the reduced mass the stretch of a bond to one of its atoms is too low, by up to about half where that atom is much the lighter.", "search": "The learned potential PET-MAD relaxed 112 starts, which were made by docking it at random sites. It then tried 96 changes to the lowest. Another learned potential relaxed 144 more starts. DFT relaxed 4 of the proposed structures.", "known_errors": ["Against 9 binding energies of H, O and small molecules on Ru, Rh and Ir, derived from measurements, the mean absolute error was 0.33 eV (29% of the mean size) in rev-vdW-DF2, 0.49 (43%) in r²SCAN+rVV10, 0.33 (29%) in optB88-vdW and 0.29 (25%) in RPBE. In rev-vdW-DF2, all of them were too strong. RPBE's error is mostly that of NH₃ and two alkanes, which it binds too weakly or not at all. In rev-vdW-DF2, 7 differences between them of over 0.2 eV (0.61 on average) were 25% off, and 100% had the right sign. So rev-vdW-DF2 missed our pass mark (0.2 eV and 25%, with differences under 50% off and 85% right in sign). Trends between faces are barely tested. No measured case had a halogen, a precursor or a large ligand, or was on Mo or a compound.", "In all 26 whole reactions that were checked against tabulated enthalpies (of metal halides, carbonyls and RuO₄), all four methods put the way from the gaseous precursor to the film too far uphill, by a mean 1.6 to 1.9 eV a molecule (47% to 57% of the mean size). Their spread doesn't show this error, and how it's shared among the steps is unknown.", "A random 75 early fragments were searched again, about three times as hard and from another seed. In rev-vdW-DF2 that found a state over 0.1 eV lower (3% of a mean formation energy) in 6 of them, by at most 0.8 eV. The larger ones among them had had about 50 to 65 starts on PET-MAD, where later ones have 112."], "first_starts_that_became_something_else_on_PET-MAD": {"MoH(cyclo[CCHCHCHCH])(Cp)*": 2}, "formation_energy_eV": {"reaction": "Mo(solid) + 10 CH4(g) → MoCp2* + 15 H2(g)", "rev-vdW-DF2": 9.9, "r²SCAN+rVV10": 11.21, "optB88-vdW": 9.89, "RPBE": 12.75, "range": "2.86 eV, 26% of their mean size (1.32 eV without RPBE)", "signs": "agree"}, "in_rev-vdW-DF2": {"bonded": "Mo to 1 Mo and 2 Si; C to 2 Mo; H to 1 Mo", "bonds_to_the_slab_Å": {"Mo1–Si(s)": [2.49, 2.49], "Mo1–Mo(s)": [3.31], "C20–Mo(s)": [2.22, 2.45], "H21–Mo(s)": [1.93]}, "own_bonds_Å": {"Mo1–C2": 2.28, "Mo1–C4": 2.29, "C2–C4": 1.43, "Mo1–C6": 2.35, "C4–C6": 1.43, "Mo1–C8": 2.35, "C6–C8": 1.42, "Mo1–C10": 2.29, "C2–C10": 1.43, "C8–C10": 1.43, "Mo1–C12": 2.46, "Mo1–C14": 2.32, "C12–C14": 1.4, "Mo1–C16": 2.31, "C14–C16": 1.43, "Mo1–C18": 2.45, "C16–C18": 1.4, "C12–C20": 1.5, "C18–C20": 1.5, "C20–H21": 1.2}, "bader_charge_e": -0.1, "bader_charges_e": {"Mo1": 0.85, "C2": -0.13, "C4": -0.13, "C6": -0.12, "C8": -0.12, "C10": -0.13, "C12": -0.14, "C14": -0.12, "C16": -0.12, "C18": -0.14, "C20": -0.31}, "work_function_eV": {"clean": 4.94, "with_it": 3.85}, "d_band_centre_of_the_bonded_atoms_when_clean_eV": -0.32, "largest_move_of_a_slab_atom_Å": 0.16, "wavenumbers_cm-1": "58 67 72 85 130 169 182 192 234 255 262 358 361 363 397 565 576 583 586 743 778 785 788 792 806 815 817 834 855 863 886 898 915 938 986 995 1034 1040 1045 1045 1086 1102 1102 1240 1244 1333 1346 1358 1377 1400 1408 1410 1415 1994 3095 3096 3098 3104 3121 3130 3133 3142 3148", "poses_and_their_eV_above_it_on_the_structures_mesh": [["Mo to 1 Mo and 2 Si; C to 2 Mo; H to 1 Mo", 0.0], ["Mo to 2 Si; C to 1 Mo; H to 1 Mo", 0.15], ["Mo to 2 Mo and 3 Si; C to 2 Mo; H to 1 Mo", 0.81], ["Mo to 3 Mo and 3 Si; C to 1 Mo (×2); H to 1 Mo (×2)", 0.82]], "structure_Å": "Mo1 0.00 0.00 2.10; C2 0.39 -0.74 4.22; H3 0.07 -0.17 5.09; C4 1.65 -0.62 3.57; H5 2.47 0.05 3.84; C6 1.68 -1.59 2.52; H7 2.53 -1.81 1.87; C8 0.44 -2.27 2.51; H9 0.17 -3.10 1.85; C10 -0.38 -1.74 3.55; H11 -1.39 -2.07 3.80; C12 -0.03 2.45 1.88; H13 0.85 3.03 1.59; C14 -0.29 2.02 3.19; H15 0.37 2.18 4.05; C16 -1.55 1.33 3.20; H17 -2.02 0.87 4.06; C18 -2.05 1.33 1.89; H19 -3.01 0.91 1.60; C20 -1.26 2.28 1.03; H21 -1.83 3.32 1.01; Mo(s) -0.71 1.28 -0.87; Si(s) 1.44 0.08 0.07; Si(s) -0.82 -1.17 0.06; Mo(s) -2.00 3.61 -0.88"}, "run_times": ["a search for a fragment's poses with the learned potential PET-MAD (111 atoms): 1,624 s on 16 vCPUs (Intel Xeon).", "relaxations with a learned potential, and not DFT (111 atoms): 29 s on one shared H100.", "rev-vdW-DF2 relaxation of a slab, 5 runs (90 to 111 atoms): 49 to 872 s each on 16 vCPUs (AMD EPYC, Intel Xeon).", "rev-vdW-DF2 single point on a slab, with a search for lower electronic states, 3 runs (90 to 111 atoms): 79 to 872 s each on 16 vCPUs (AMD EPYC, Intel Xeon).", "r²SCAN+rVV10 single point on a slab, with a search for lower electronic states, 2 runs (90 to 111 atoms): 182 to 312 s each on 16 vCPUs (AMD EPYC).", "optB88-vdW single point on a slab, with a search for lower electronic states, 2 runs (90 to 111 atoms): 102 to 248 s each on 16 vCPUs (AMD EPYC, Intel Xeon).", "RPBE single point on a slab, with a search for lower electronic states, 2 runs (90 to 111 atoms): 86 to 102 s each on 16 vCPUs (AMD EPYC).", "rev-vdW-DF2 force constants of an adsorbate by finite differences in the DFT code, 4 runs (111 atoms): 837 to 5,683 s each on 16 vCPUs (AMD EPYC, Intel Xeon)."]}